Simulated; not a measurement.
{"formula": "SrY2RhO6", "space_group": "P2_1/c", "property": "refractive index and optical absorption", "method": {"name": "r²SCAN by independent particles, moved to HSE06's gap, without excitons, local fields, phonons or spin–orbit coupling", "program": "dft", "known_error": "We have no test on magnets, and in our tests on 54 other crystals with direct gaps over 1.2 eV, it missed the refractive index measured below the gap by 3% on average."}, "notes": ["The onsets share the error of HSE06's gap. In our one test on a magnet of a 4d or 5d metal HSE06's gap was about 2 eV wider than the measured one, and in 44 magnetic insulators of 3d metals it missed by 0.7 eV on average.", "The remaining notes are on the crystal's structure and ground state.", "r²SCAN can choose the wrong magnetic order, or give one to a crystal that really has none."], "caution": "Some of these results are doubtful; see the notes after them.", "structure": {"cell": {"a": 5.482, "b": 5.976, "c": 9.948, "beta": 123.19}, "sites": [["Y", "4e", 0.2126, 0.0372, 0.7198], ["Sr", "2a", 0, 0, 0], ["Rh", "2d", 0.5, 0, 0.5], ["O", "4e", 0.1644, 0.1539, 0.4762], ["O", "4e", 0.2247, 0.7378, 0.3828], ["O", "4e", 0.4273, 0.124, 0.2866]], "relaxed_in": "r²SCAN", "starting_structure": "a guess, made by putting other elements into a known structure and scaling its cell"}, "values": {"refractive_index_at_long_wavelengths": 2.19, "electronic_permittivity": 4.8, "refractive_index_at_589_nm": 2.11, "refractive_index_at_589_nm_by_polarisation": {"at 58° from c": 1.89, "along b": 2.15, "at 24° from a": 2.41}, "birefringence_at_long_wavelengths": 0.185, "birefringence_at_589_nm": 0.52, "abbe_number": null, "onset_of_direct_absorption_at_1_per_μm_eV": 1.89, "onset_above_band_gap_eV": 0.01, "onset_of_direct_absorption_at_10_per_μm_eV": 2.02, "direct_absorption_at_589_nm_per_μm": 10, "efficiency_of_an_ideal_solar_cell_0.5_μm_thick_by_direct_absorption_percent": 20.7}, "ground_state": {"method": "r²SCAN", "program": "dft", "energy_above_hull_meV_per_atom": 139, "magnetic_order": "antiferromagnetic"}, "notes_on_the_results": {"notes": ["Every transition is moved up by 1.49 eV, which makes the least direct gap 1.87 eV, as in HSE06. That is also its band gap.", "The transition across r²SCAN's least direct gap is forbidden or nearly so: its Kane energy 2|p|²/m is under 0.01 eV. No transition at that point up to 3.0 eV higher has a mean Kane energy of 1 eV.", "The polarisations' onsets lie close together: their spread, from where one reaches 1 per μm to where all do, is 0.07 eV.", "Up to 9 eV, the mean ε₂, smoothed by 0.1 eV, has 5 peaks, of which the lowest in energy and the most prominent are 1.7 at 2.1 eV, 1.7 at 2.9 eV, 2.3 at 3.9 eV and 5.3 at 6.5 eV.", "Light of 589 nm lies above the direct gap, so the index there is the real part of a complex one, which we haven't tested and which can change fast with the wavelength. The mean index doesn't rise from 656 nm to 486, where it is 2.53 and 2.13, so it has no Abbe number.", "Sunlight (AM1.5G) offers 17.7 mA/cm² above the band gap of 1.87 eV, of which a film 500 nm thick on a mirror, with no reflection at its front, absorbs 14.4. With only the radiative loss of a perfect absorber with that gap, a film's efficiency would be 20.7%. That is as uncertain as the absorption near the edge.", "The shift exceeds the gap that it corrects, so the strength of the absorption near the edge is uncertain. Where that absorption is strong, the index is uncertain too, even at long wavelengths. In a magnet one shift for all transitions is crude, and those within an ion's own shell, which colour many such crystals, are missing.", "HSE06 can hold up moments and open a false gap in a compound of a 4d or 5d metal that is really a metal, as many ruthenates and molybdates are.", "The remaining notes are on the crystal's structure and ground state.", "The crystal's relaxation moved far from the starting structure.", "Without a U, the gap in r²SCAN of a compound with moments on an open d shell can be several times too narrow.", "The ground state leaves out spin–orbit coupling, which is strong on Rh, and can change or remove the moments, and with them the order and any gap."]}, "run_times": {"this_property": ["HSE06 single point with band energies (40 atoms, 18 k-points, bands at 7 k-points, spin-polarised): 1.8 min on 32 vCPUs (AMD EPYC).", "r²SCAN single point with independent-particle optics, 2 runs (40 atoms, 80 k-points, spin-polarised): 2.8 min (1 k-point for the optics, 126 empty bands) and 55 min (198 empty bands, k·p interpolation between the k-points) on 16 vCPUs (AMD EPYC).", "Together these used 16 vCPU-hours."]}}